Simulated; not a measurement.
{"formula": "Hf2Co3Zn2", "space_group": "C2/m", "property": "Bader charges", "method": {"name": "r²SCAN, with Bader's analysis of the density", "program": "our DFT code", "known_error": "In our tests on over 100 crystals, our DFT code's and VASP's mean charges of an element differed by 0.01 e in the median, and by about 0.3 e at most, in perchlorates, where our DFT code's match a calculation with all the electrons."}, "notes": ["Sites are numbered by element in the order of the structure's list, and are given only where an element's atoms differ by 0.05 e or more.", "A Bader charge is not an oxidation state: in a salt it's usually smaller, and in an alloy it also counts how the atoms share the space.", "Our own script averages the atoms' charges, and gives any maximum of the density on a bond between two like atoms of a non-metal or metalloid to those atoms.", "Electrons between the atoms, as in an electride, count as an atom's unless the density has a maximum there.", "The values leave out spin–orbit coupling.", "The remaining notes are on the crystal's structure and ground state.", "r²SCAN puts the magnetic metals Cr, Fe and Co too low in energy beside many of their compounds, so one that has been made can seem unstable, most of all where that element is among its competing phases.", "r²SCAN can give a metal moments that are too large, or that the real one lacks, and can choose the wrong order."], "values": {"mean_charges_e": {"Hf": 1.42, "Co": -0.82, "Zn": -0.2}, "charges_of_unlike_sites_e": {"Co1": -0.99, "Co2": -0.73}, "mean_basin_volumes_Å3": {"Hf": 13.6, "Co": 15.3, "Zn": 14.0}}, "structure": {"cell": {"a": 7.494, "b": 4.353, "c": 6.798, "beta": 114.37}, "sites": [["Hf", "4i", 0.2759, 0, 0.8455], ["Co", "2a", 0, 0, 0], ["Co", "4i", 0.4446, 0, 0.3015], ["Zn", "4i", 0.1467, 0, 0.401]], "relaxed_in": "r²SCAN", "starting_structure": "a calculated one from the Alexandria database"}, "ground_state": {"method": "r²SCAN", "program": "our DFT code", "energy_above_hull_meV_per_atom": 28, "magnetic_order": "ferromagnetic"}, "run_times": {"this_property": ["Our DFT code, r²SCAN single point with Bader charges (7 atoms, 900 k-points, spin-polarised): 2.3 min on 16 vCPUs (Intel Xeon)."]}}